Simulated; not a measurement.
{"fragment": "SiH2", "formula": "SiH2", "covered_by": "F*, 24 in the cell, or 17.7 a nm²", "face": "Mo₃Si(110)", "about": "Part of a network of reactions for the thermal atomic layer deposition of Mo3Si on itself. The slab was cut from the crystal at rev-vdW-DF2's lattice (a = 4.891 Å), and is 6.7 Å thick, with its lowest 44% of atoms held and Si outermost. In rev-vdW-DF2 it had the lowest surface energy of 15 endings of 5 low-index faces that aren't polar, each in its smallest cell, at chemical potentials midway between those of the film's equilibria with its two neighbouring solids. In rev-vdW-DF2's tests of this slab with Cl, CO and an adatom, a finer k-mesh than the energies' moved an energy of adsorption by up to 0.008 eV (0.5%), a wider cell (where the site was the same) by 0.005 eV (0.3%), and more held layers by 0.05 eV (3.1%), where the percentages are of those energies' mean size.", "method": "Plane-wave PAW DFT in our DFT code. rev-vdW-DF2 made the structures and vibrations, from starts that learned potentials proposed, and r²SCAN+rVV10, optB88-vdW and RPBE are single points on those structures. optB88-vdW is close kin to rev-vdW-DF2, so their agreement shows little. RPBE has no dispersion, so it binds large fragments too weakly, to the slab and to each other. A star marks what is adsorbed. Energies are electronic, with no zero-point energy unless they say so. PET-MAD ran with D3 dispersion. The slab is Mo48Si24, with its lowest 32 atoms held, in a cell of 1.35 nm² by 22.5 Å, with a dipole correction. Its k-mesh is 2×2 shifted for structures and 3×3 shifted for energies, which are extrapolated from a Gaussian smearing of 0.2 eV. Each energy had a search for lower electronic states. rev-vdW-DF2's also tested for a magnet, and the other methods have spin only where it found one. In a bond or a structure the slab's atoms are marked (s) and the layer's (l), and z is from the slab's highest atom under the layer alone. Atoms count as bonded within 1.22 times the sum of their covalent radii plus 0.1 Å, and hollows of different stacking aren't told apart. Wavenumbers are with the slab held still, so by the reduced mass the stretch of a bond to one of its atoms is too low, by up to about half where that atom is much the lighter. The layer is held still too, so the stretch of a heavy atom's bond to one of its light atoms can be several times too low. The layer's copies are spectators, and whatever the equation names is added to them. Every structure has that same count, which stay whole on the slab but are arranged anew, and its energy is taken against the layer alone, as its own search arranged it, which needn't be the lowest way. What is added can squeeze the spectators into the rest of a small cell, which can cost more than on a wide face at this coverage. Only a metal atom that is added, bare or in a complex, may bond to spectators, and not if one of its ligands is their like. Any other bond to one counts as another species, and so as another step. Whether such a layer would form, or last at a process's temperature, isn't tested here.", "the_layer_alone_in_rev-vdW-DF2": {"copies_by_their_bonds": {"F to 1 Mo and 1 Si": 16, "F to 1 Si": 8}, "it_rebuilds_the_face": "It moves atoms of the slab by up to about 0.9 Å."}, "known_errors": ["Against 9 binding energies of H, O and small molecules on Ru, Rh and Ir, derived from measurements, the mean absolute error was 0.33 eV (29% of the mean size) in rev-vdW-DF2, 0.49 (43%) in r²SCAN+rVV10, 0.33 (29%) in optB88-vdW and 0.29 (25%) in RPBE. In rev-vdW-DF2, all of them were too strong. RPBE's error is mostly that of NH₃ and two alkanes, which it binds too weakly or not at all. In rev-vdW-DF2, 7 differences between them of over 0.2 eV (0.61 on average) were 25% off, and 100% had the right sign. So rev-vdW-DF2 missed our pass mark (0.2 eV and 25%, with differences under 50% off and 85% right in sign). Trends between faces are barely tested. No measured case had a halogen, a precursor or a large ligand, or was on Mo or a compound.", "That check is of clean faces. Among spectators only two values were checked, water's binding among O on Ru and CO's barrier to burning among O on Rh (with 0.44 of a layer, against the measured 0.5), and the mean absolute error was 0.18 eV (20% of the mean size) in rev-vdW-DF2, 0.33 (37%) in r²SCAN+rVV10, 0.18 (21%) in optB88-vdW and 0.27 (30%) in RPBE. These are too few for a pass.", "A lower arrangement may exist. A fragment that is no step's reactant has seldom had such a start.", "Of 161 random states and tops on covered faces, a search twice as long from another seed found one lower by over 0.1 eV for 29 (18%), by 1.12 eV at most, and only a higher one for 25. It found one for 1 of the 2 that had none.", "In 14 random cases with no spin in the narrower cells, VASP's r²SCAN+rVV10 gave the saddles' heights over their two ends within 0.008 eV of this program's on average (1.0% of their mean size), and 0.04 eV at worst."], "search": "The learned potential PET-MAD relaxed 120 starts, and then 64 changes to the lowest. One more had DFT's state on the clean face, held while the spectators settled. Some were set aside, as one of the slab's atoms left its site (61 starts); a spectator rose out of contact with the slab (39 starts); it bonded to a spectator (13 starts). Another learned potential relaxed the lowest again. DFT relaxed 4 of the proposed structures.", "reaction": "SiH4(g) → SiH2* + H2(g)", "its_energy_eV": {"covered": {"rev-vdW-DF2": 1.38, "r²SCAN+rVV10": 1.3, "optB88-vdW": 1.32, "RPBE": 1.94, "range": "0.64 eV, 43% of their mean size (0.08 eV without RPBE)", "signs": "agree"}, "clean": {"rev-vdW-DF2": -1.0, "r²SCAN+rVV10": -1.04, "optB88-vdW": -0.86, "RPBE": -0.6}}, "rise_from_the_clean_face_eV": {"rev-vdW-DF2": 2.38, "r²SCAN+rVV10": 2.34, "optB88-vdW": 2.19, "RPBE": 2.54, "range": "0.35 eV, 15% of their mean size (0.19 eV without RPBE)", "signs": "agree"}, "in_rev-vdW-DF2": {"bonded": "Si to 2 Mo and 2 Si", "bonded_on_the_clean_face": "Si to 2 Mo and 2 Si; H to 1 Mo", "bonds_to_the_slab_Å": {"Si1–Mo(s)": [2.63, 2.69], "Si1–Si(s)": [2.68, 2.71]}, "own_bonds_Å": {"Si1–H2": 1.49, "Si1–H3": 1.48}, "bader_charge_e": 0.08, "bader_charges_e": {"Si1": 1.21, "H2": -0.56, "H3": -0.56}, "work_function_eV": {"the_layer_alone": 6.38, "with_it": 6.15}, "wavenumbers_cm-1": "196 233 259 430 582 641 983 2172 2190", "to_the_nearest_spectators_Å": ["Si1–F(l) 2.76", "Si1–F(l) 2.79", "Si1–F(l) 2.84"], "structure_Å": "Si1 0.00 0.00 1.01; H2 -0.96 0.69 1.91; H3 0.97 -0.65 1.92; Mo(s) 0.23 -1.60 -1.14; Mo(s) -0.19 1.40 -1.21; Si(s) -2.13 -1.12 -0.24; Si(s) 2.16 1.04 -0.18; F(l) -2.67 0.42 0.48; F(l) 1.15 -2.51 0.62; F(l) 2.75 -0.48 0.46"}, "doubts": ["Some of these results are doubtful; see the notes after them."], "notes_on_the_results": {"doubts": ["SiH2*, with the layer, moves an atom of the slab by about 1.72 Å, so it doesn't simply lie on the face as that was cut.", "In rev-vdW-DF2 1 of 4 starts of SiH2* didn't stay as they were. The lowest of those moved an atom of the surface by 2.2 Å, 2.41 eV above the given state."]}, "run_times": ["a search for a fragment's layers with the learned potential PET-MAD (104 atoms): 5,550 s on 16 vCPUs (AMD EPYC).", "anneals by molecular dynamics, and relaxations with a learned potential, and not DFT (96 atoms): 98 s on one shared H100.", "relaxations with a learned potential, and not DFT, 2 runs (96 to 99 atoms): 1 to 2 s each on one shared H100.", "rev-vdW-DF2 relaxation of a slab in our DFT code, 9 runs (96 to 99 atoms): 83 to 243 s each on 16 vCPUs (AMD EPYC, Intel Xeon).", "rev-vdW-DF2 single point on a slab in our DFT code, with a search for lower electronic states, 3 runs (96 to 99 atoms): 34 to 1,061 s each on 16 vCPUs (AMD EPYC, Intel Xeon).", "a search for a fragment's poses with the learned potential PET-MAD (75 atoms): 143 s on 16 vCPUs (AMD EPYC).", "a search for a fragment's poses among spectators with the learned potential PET-MAD (99 atoms): 1,358 s on 16 vCPUs (AMD EPYC).", "a search for spectators' places around a held fragment with the learned potential PET-MAD (99 atoms): 456 s on 16 vCPUs (AMD EPYC).", "r²SCAN+rVV10 single point on a slab in our DFT code, with a search for lower electronic states, 2 runs (96 to 99 atoms): 256 to 690 s each on 16 vCPUs (AMD EPYC, Intel Xeon).", "optB88-vdW single point on a slab in our DFT code, with a search for lower electronic states, 2 runs (96 to 99 atoms): 64 to 85 s each on 16 vCPUs (AMD EPYC).", "RPBE single point on a slab in our DFT code, with a search for lower electronic states, 2 runs (96 to 99 atoms): 41 to 71 s each on 16 vCPUs (AMD EPYC).", "rev-vdW-DF2 force constants of an adsorbate by finite differences in our DFT code (99 atoms): 259 s on 16 vCPUs (AMD EPYC)."]}